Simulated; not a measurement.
{"formula": "La2Cr3Si4", "space_group": "P2_1/c", "property": "orbital make-up of the electronic states", "method": {"name": "r²SCAN, with Löwdin's projections of the states", "program": "our DFT code", "known_error": "In our tests on 61 crystals, our DFT code and VASP agreed within 0.05 eV on a centre and 1 point on a share nine times in ten, but another choice of orbitals often changes a share by 10 to 60% of itself, and typically moves a centre by 0.1 eV, or by 0.3 for an early metal's d and 0.7 for a metal's p."}, "notes": ["Our DFT code projects the states on free atoms' orbitals, made orthogonal by Löwdin's method, and our own script averages over energy, so counts and shares are approximate.", "A shell's centre is the mean energy of the middle 80% of its filled states, over all its element's atoms, and its marks are the means around their 10% and 90% points. Its count includes its share of the bonds, so a formally empty shell has one too.", "Energies are from the Fermi level, and states are counted down to −12 eV, or −17 for La 5d, Cr 3d and Si 3p. A shell may have gaps between its marks, so its centre is a mean and needn't be a level. Weight in a distant band can pull a mark far out, and the centre too.", "Densities of states are of both spins, and are converged to about 5%, except beside narrow peaks and in dips. Those at the Fermi level are averaged over about 0.1 eV, so beside a steep edge they take in its tail.", "The rest of the states lies in shells that aren't named, such as most elements' outer s, or in no orbital, as between the atoms. Most metals' empty p shells aren't projected on, so their neighbours' counts and shares take in part of that weight.", "The d shell of La is wide enough to take in part of the neighbours' states, so its weight in the filled states and at the Fermi level can be too high.", "The f shell of La is empty in the free atom, so its count is mixed in from other states, and its weight in the filled states and at the Fermi level depends much on the projection.", "The remaining notes are on the crystal's structure and ground state.", "r²SCAN puts the magnetic metals Cr, Fe and Co too low in energy beside many of their compounds, so one that has been made can seem unstable, most of all where that element is among its competing phases.", "r²SCAN can give a metal moments that are too large, or that the real one lacks, and can choose the wrong order.", "r²SCAN's large moments on Cr made several metals' volumes over 5% too large in our tests."], "caution": "The crystal's structure or ground state is in some doubt; see the notes after the results.", "structure": {"cell": {"a": 7.992, "b": 6.467, "c": 8.07, "beta": 118.86}, "sites": [["La", "4e", 0.329, 0.1895, 0.4795], ["Cr", "2a", 0, 0, 0], ["Cr", "4e", 0.1723, 0.6709, 0.2636], ["Si", "4e", -0.004, 0.644, 0.9036], ["Si", "4e", 0.3358, 0.658, 0.6088]], "relaxed_in": "r²SCAN", "starting_structure": "a guess, made by putting other elements into a known structure and scaling its cell"}, "values": {"filled_shells": {"La 5d": {"electrons_per_atom": 2.2, "centre_eV": -2.31, "lower_mark_eV": -6.7, "upper_mark_eV": -0.5}, "La 4f": {"electrons_per_atom": 0.2, "centre_eV": -1.51, "lower_mark_eV": -4.5, "upper_mark_eV": -0.3}, "Cr 3d": {"electrons_per_atom": 5.0, "centre_eV": -2.11, "lower_mark_eV": -4.3, "upper_mark_eV": -0.7}, "Si 3p": {"electrons_per_atom": 3.0, "centre_eV": -2.81, "lower_mark_eV": -6.0, "upper_mark_eV": -0.8}}, "states_at_the_fermi_level_per_eV_per_atom": 0.38, "mean_states_per_eV_per_atom_in_ranges_from_the_fermi_level": {"−1.5 to 0 eV": 0.7, "−0.3 to 0 eV": 0.4, "0 to 0.3 eV": 0.49, "0 to 1.5 eV": 0.65}, "shares_at_the_fermi_level_percent": {"Cr 3d": 38, "La 5d": 25, "Si 3p": 25, "La 4f": 4, "the rest": 8}, "states_at_the_fermi_level_per_eV_per_atom_of_its_element": {"La 5d": 0.43, "La 4f": 0.069, "Cr 3d": 0.43, "Si 3p": 0.21}}, "ground_state": {"method": "r²SCAN", "program": "our DFT code", "energy_above_hull_meV_per_atom": 209, "magnetic_order": "antiferromagnetic", "kind_of_order_is_decided_in_this_method": false}, "notes_on_the_results": {"notes": ["Within 1.5 eV of the Fermi level the density of states, per eV and atom and averaged over about 0.1 eV, is highest (1.03) at −0.90 eV. Within 1.5 eV of the Fermi level it is lowest (0.38) at −0.05 eV.", "The remaining notes are on the crystal's structure and ground state.", "The crystal's relaxation moved far from the starting structure.", "The magnetic order is undecided, since the lowest states are too close to rank with confidence."]}, "run_times": {"this_property": ["Our DFT code, r²SCAN single point with density of states (36 atoms, 90 k-points, 400-point k-mesh for the density of states, spin-polarised): 4.2 min on 16 vCPUs (AMD EPYC)."]}}